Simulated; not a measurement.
{"formula": "C20H28Na2O26Zn", "space_group": "C2/m", "property": "Bader charges", "method": {"name": "r²SCAN+rVV10, with Bader's analysis of the density", "program": "our DFT code", "known_error": "In our tests on over 100 crystals, our DFT code's and VASP's mean charges of an element differed by 0.01 e in the median, and by about 0.3 e at most, in perchlorates, where our DFT code's match a calculation with all the electrons."}, "notes": ["Sites are numbered by element in the order of the structure's list, and are given only where an element's atoms differ by 0.05 e or more.", "A Bader charge is not an oxidation state: in a salt it's usually smaller, and in an alloy it also counts how the atoms share the space.", "Our own script averages the atoms' charges, and gives any maximum of the density on a bond between two like atoms of a non-metal or metalloid to those atoms.", "The remaining notes are on the crystal's structure and ground state.", "The gap in r²SCAN+rVV10 is typically 20 to 30% too narrow, by our tests."], "values": {"mean_charges_e": {"Na": 0.91, "Zn": 1.46, "H": 0.57, "C": 0.68, "O": -1.26}, "charges_of_unlike_sites_e": {"H1": 0.14, "H2": 0.14, "H3": 0.64, "H4": 0.65, "H5": 0.64, "H6": 0.64, "H7": 0.67, "H8": 0.62, "C1": -0.01, "C2": -0.01, "C3": -0.03, "C4": -0.04, "C5": 1.74, "C6": 1.72}, "mean_basin_volumes_Å3": {"Na": 8.7, "Zn": 8.8, "H": 2.2, "C": 7.6, "O": 17.5}}, "structure": {"cell": {"a": 6.992, "b": 20.226, "c": 10.229, "beta": 101.96}, "sites": [["Na", "4i", 0.3166, 0, 0.327], ["Zn", "2a", 0, 0, 0], ["H", "4h", 0, 0.1258, 0.5], ["H", "4h", 0, 0.3664, 0.5], ["H", "8j", 0.0832, 0.3727, 0.0635], ["H", "8j", 0.0883, 0.1301, 0.0607], ["H", "8j", 0.1035, 0.0391, 0.7765], ["H", "8j", 0.1302, 0.461, 0.94], ["H", "8j", 0.2169, 0.2486, 0.1582], ["H", "8j", 0.2251, 0.4617, 0.3993], ["C", "4h", 0, 0.1791, 0.5], ["C", "4h", 0, 0.3129, 0.5], ["C", "8j", 0.101, 0.2111, 0.6141], ["C", "8j", 0.1005, 0.281, 0.6142], ["C", "8j", 0.2005, 0.1645, 0.7233], ["C", "8j", 0.1983, 0.3286, 0.7218], ["O", "4g", 0, 0.1011, 0], ["O", "4g", 0, 0.4025, 0], ["O", "4i", 0.0346, 0, 0.7999], ["O", "4i", 0.3012, 0, 0.0868], ["O", "4i", 0.3274, 0, 0.5625], ["O", "8j", 0.1963, 0.1042, 0.6991], ["O", "8j", 0.1963, 0.3879, 0.6985], ["O", "8j", 0.2161, 0.1943, 0.1618], ["O", "8j", 0.2148, 0.3121, 0.1637]], "relaxed_in": "r²SCAN+rVV10", "starting_structure": "a measured one from the Crystallography Open Database"}, "ground_state": {"method": "r²SCAN+rVV10", "program": "our DFT code", "energy_above_hull_meV_per_atom": 89, "magnetic_order": "none"}, "notes_on_the_results": {"notes": ["The basins leave out 2% of the cell, where the density is under 0.001 electrons per bohr³.", "The remaining notes are on the crystal's structure and ground state.", "Its volume ends 5% smaller than in the measured structure from which it began. The calculation leaves out thermal and zero-point expansion."]}, "run_times": {"this_property": ["Our DFT code, r²SCAN+rVV10 single point with Bader charges (77 atoms, 60 k-points): 40 s on 16 vCPUs (AMD EPYC)."]}}